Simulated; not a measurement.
{"formula": "C10H8I2N2Pd", "space_group": "C2/c", "property": "spin–orbit splittings at the band edges", "method": {"name": "r²SCAN with spin–orbit coupling", "program": "dft", "known_error": "In our tests on 11 semiconductors with no atom heavier than tellurium, r²SCAN's split-off energies were typically 5% under the measured ones (in Carrier and Wei, arXiv:cond-mat/0403409), while its gaps are usually too narrow, and its spin splittings have had only one test against measurement (Sakano et al., arXiv:1205.3005)."}, "notes": ["The bands, and so the gap, were made self-consistent with spin–orbit coupling, with no atom moved.", "The crystal has an inversion, which with time reversal keeps every level twofold, so no band's spins are split."], "caution": "The crystal's structure or ground state is in some doubt; see the notes after the results.", "values": {"r²SCAN_gap_without_the_coupling_eV": 1.79, "r²SCAN_gap_with_the_coupling_eV": 1.69, "valence_top_at": "Γ", "conduction_bottom_at": "Γ", "valence_spin_splitting_meV": 0, "valence_spin_splitting_coefficient_α_eV_Å": 0, "conduction_spin_splitting_meV": 0, "conduction_spin_splitting_coefficient_α_eV_Å": 0}, "structure": {"cell": {"a": 16.967, "b": 9.809, "c": 7.356, "beta": 109.38}, "sites": [["N", "8f", 0.0759, 0.0302, 0.3801], ["H", "8f", 0.0545, 0.3121, 0.8583], ["H", "8f", 0.1782, 0.1388, 0.5467], ["H", "8f", 0.1947, 0.2975, 0.1023], ["H", "8f", 0.2607, 0.0668, 0.1934], ["Pd", "4e", 0, 0.1924, 0.25], ["C", "8f", 0.0414, 0.0941, 0.8226], ["C", "8f", 0.0833, 0.2135, 0.9015], ["C", "8f", 0.153, 0.0371, 0.509], ["C", "8f", 0.1623, 0.2052, 0.0378], ["C", "8f", 0.1984, 0.0781, 0.0901], ["I", "8f", 0.1012, 0.3831, 0.4351]], "relaxed_in": "r²SCAN+rVV10", "starting_structure": "a measured one from the Crystallography Open Database"}, "ground_state": {"method": "r²SCAN+rVV10", "program": "dft", "energy_above_hull_meV_per_atom": 225, "magnetic_order": "none"}, "notes_on_the_results": {"notes": ["Without the coupling, neither edge is a threefold level that lies clear of the other bands, so no split-off energy is given.", "The remaining notes are on the crystal's structure and ground state.", "In our tests on crystals of molecules, so narrow a gap in r²SCAN+rVV10 was typically 25 to 40% narrower than HSE06's."]}, "run_times": {"this_property": ["r²SCAN single point, 2 runs (46 atoms): 12 s (24 k-points) and 22 s (72 k-points) on 16 vCPUs (Intel Xeon).", "r²SCAN single point with band energies, 2 runs (46 atoms, 24 k-points): 16 s (bands at 37 k-points) and 38 s (bands at 67 k-points) on 16 vCPUs (Intel Xeon).", "r²SCAN+SOC single point with band energies (46 atoms, 24 k-points, with a search for the band edges over many further k-points): 33 s on 16 vCPUs (Intel Xeon).", "Together these used 32 vCPU-minutes."]}}